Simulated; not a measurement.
{"formula": "In2TeSe4", "space_group": "I4/m", "property": "point defect", "of": {"defect": "interstitial In"}, "method": {"name": "HSE06 supercell at one k-point, with the atoms held where r²SCAN+rVV10 left them after a search in PBEsol, and corrected for its size", "program": "VASP 6.6.1, with our DFT code for the band gap and the permittivities, and pydefect 0.10.1 for the correction", "known_error": "This sort of defect wasn't checked systematically, but donors' levels deeper than 0.1 eV were 0.3 eV from measured ones on average, and anion vacancies' 0.5 eV."}, "notes": ["Charges from +1 to −1 were calculated, in a supercell of 56 atoms whose images lie 12.8 Å apart. There, at one mean-value k-point, away from Γ, VASP relaxed seven defect structures with PBEsol, and then, with r²SCAN+rVV10, the best at each charge that the defect held. A relaxation stops, often at its first step in the second functional, once it is predicted to gain under 4 meV more in the first or 8 meV in the second, and that gain is counted. One that runs out of steps may have up to 50 meV left. The size correction (after Kumagai and Oba) uses a static permittivity of 10 to 23 by axis.", "VASP then ran HSE06 on three of the defect's structures and on the perfect cell, with the atoms held. Those are the states that were stable in r²SCAN or might become so, and the hybrid hasn't tested any other charge. The valence-band top is the perfect cell's highest level, moved by r²SCAN's step from its k-point to the true top, and the gap of 2.1 eV is HSE06's by our DFT code. These values leave out spin–orbit coupling, which hardly changes the ground state's gap.", "Only its likeliest places were calculated, so a lower one may have been missed. Only the nearest neighbours are listed, so longer bonds may be left out.", "The remaining notes are on the crystal's structure and ground state.", "The gap in r²SCAN+rVV10 is typically 20 to 30% too narrow, by our tests."], "caution": "Some of these results are doubtful; see the notes after them.", "structure": {"cell": {"a": 7.566, "c": 6.965}, "sites": [["In", "4d", 0, 0.5, 0.25], ["Te", "2a", 0, 0, 0], ["Se", "8h", 0.1891, 0.3236, 0]], "relaxed_in": "r²SCAN+rVV10", "starting_structure": "a calculated one from the Alexandria database"}, "values": {"host_band_gap_eV": 2.05, "stable_charges": null, "transition_levels": [{"charges": "+1/0", "above_valence_band_eV": null, "below_conduction_band_eV": null}]}, "ground_state": {"method": "r²SCAN+rVV10", "program": "our DFT code", "energy_above_hull_meV_per_atom": 0, "magnetic_order": "none"}, "notes_on_the_results": {"notes": ["The study in r²SCAN has these doubts. A separate search, for the crystal's doping limits, found this defect lower, with a formation energy at the valence-band top of −1.98 eV at a charge of +3 and −0.70 eV at +2. So which charges are stable isn't settled, nor is any level or energy that this undercuts. The hybrid ran only on its structures, so a level beside a charge of +3 and +2 isn't settled here either.", "As the Fermi level rises through the gap, the defect's charge seems to go from +1 to 0. (+1/0) isn't settled: at a charge of 0, not every starting structure settled in the search for a distortion that traps its electron. It isn't known whether the defect can turn negative.", "Counting from the valence-band top, the study from r²SCAN+rVV10's energies, in the same gap, has (+1/0) not settled.", "At a charge of +1, it has 4 Se at 2.92 Å and 2 Te at 3.47 to 3.50 Å.", "In HSE06 some of the charge is in a band at a charge of 0, so that state is left out.", "These further numbers aren't settled. A state at a charge of 0 isn't counted, since some of the charge is in a band. If it is counted, then by HSE06's own states, at +1, 0 and −1, (+1/0) lies 0.27 eV inside the conduction band. The energy of so spread an electron depends on the cell. At its one k-point, the perfect crystal's lowest empty level lies 0.47 eV above the conduction-band bottom, and the electron gains up to 0.08 eV by exchange with itself."]}, "run_times": {"this_property": ["Our DFT code, r²SCAN single point, 2 runs (7 atoms): 5 s (45 k-points) and 33 s (192 k-points) on 4 vCPUs (Intel Xeon Platinum 8488C).", "Our DFT code, r²SCAN single point with band energies, 5 runs (7 atoms): from 5 s (45 k-points, bands at 43 k-points) to 15 s (45 k-points, bands at 57 k-points) on 4 vCPUs, summing to 53 s.", "Our DFT code, HSE06 single point with band energies (7 atoms, 45 k-points, bands at 7 k-points): 72 s on 16 vCPUs (Intel Xeon).", "Our DFT code, r²SCAN DFPT Γ-point phonons, permittivity and Born charges with their ground state (7 atoms, 72 k-points, 6×6×6 k-mesh for the density and further k-points of its own for the field's response): 3.3 min on 4 vCPUs (Intel Xeon Platinum 8375C).", "pydefect, finite-size charge corrections, 15 runs: 2 to 3 s each on 4 vCPUs (AMD EPYC), summing to 37 s.", "Its runs, timed or not, include those on the perfect crystal, and the semilocal search for the defect's structures."]}}